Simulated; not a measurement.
{"formula": "Fr2MnV2O6Br2", "space_group": "Cmm2", "property": "electric field gradients and quadrupole couplings", "method": {"name": "r²SCAN+U (U = 1.7 eV on Mn and 1 eV on V)", "program": "dft", "known_error": "In our tests on 74 crystals, none a known magnet or with a U, 83 quadrupole couplings lay typically 10% from the measured ones, but small ones can be far off, and in four salts with nearly degenerate d orbitals Fe's Mössbauer splittings were mostly 1.6 to 3 times too large."}, "notes": ["The gradients are for atoms at rest. Vzz is the tensor's principal value of largest size. A coupling is the size of eQVzz/h, for the isotope's tabulated quadrupole moment Q (Stone, IAEA, INDC(NDS)-0833, 2021). A site's number counts its element's sites in the structure's order.", "We haven't compared a gradient at Fr with measurement, so the known error doesn't cover it.", "The gradients are those of the magnetic state, whose order, uneven filling of the orbitals or slight distortion can give a site a gradient or an asymmetry that the structure's symmetry forbids. Where it makes a site's atoms differ, the largest is given. An NQR line leaves out the hyperfine field of that order, which would split it.", "The values leave out spin–orbit coupling.", "The remaining notes are on the crystal's structure and ground state.", "Nearly all the compounds of Fr from which the hull is built are copies of like elements' compounds, so a missing competing phase is likelier than usual.", "In our tests on oxides of divalent Mn or Ni, the gap in r²SCAN with a U was mostly too narrow, by up to 1.8 eV.", "r²SCAN+U can choose the wrong magnetic order, or give one to a crystal that really has none."], "caution": "Some of these results are doubtful; see the notes after them.", "structure": {"cell": {"a": 5.682, "b": 17.74, "c": 5.965}, "sites": [["Fr", "4e", 0, 0.3655, 0], ["Mn", "2a", 0, 0, 0.4853], ["V", "4e", 0, 0.1993, 0.4911], ["O", "4c", 0.25, 0.25, 0.3857], ["O", "4e", 0, 0.1106, 0.3956], ["O", "4e", 0, 0.2004, 0.7621], ["Br", "2a", 0, 0, 0.9194], ["Br", "2b", 0, 0.5, 0.477]], "relaxed_in": "r²SCAN+U (U = 1.7 eV on Mn and 1 eV on V)", "starting_structure": "a guess, made by putting other elements into another crystal's structure, with its cell estimated from like compounds, by learned potentials and a fit to DFT's volumes"}, "values": {"sites": {"Fr": {"Vzz_1e21_V_per_m2": 9.15, "asymmetry": 0.11}, "Mn": {"Vzz_1e21_V_per_m2": -8.31, "asymmetry": 0.34, "isotope": "55Mn", "quadrupole_coupling_size_MHz": 66.3, "highest_NQR_line_MHz": 19.5}, "V": {"Vzz_1e21_V_per_m2": 3.72, "asymmetry": 0.93, "isotope": "51V", "quadrupole_coupling_size_MHz": 4.68, "highest_NQR_line_MHz": 0.909}, "O1": {"Vzz_1e21_V_per_m2": 3.24, "asymmetry": 0.28, "isotope": "17O", "quadrupole_coupling_size_MHz": 2.0, "highest_NQR_line_MHz": 0.592}, "O2": {"Vzz_1e21_V_per_m2": -2.89, "asymmetry": 0.46, "isotope": "17O", "quadrupole_coupling_size_MHz": 1.79, "highest_NQR_line_MHz": 0.517}, "O3": {"Vzz_1e21_V_per_m2": -2.35, "asymmetry": 0.71, "isotope": "17O", "quadrupole_coupling_size_MHz": 1.45, "highest_NQR_line_MHz": 0.403}, "Br1": {"Vzz_1e21_V_per_m2": 16.3, "asymmetry": 0.2, "Vzz_axis": "along c (towards a neighbouring Mn)", "isotope": "79Br", "quadrupole_coupling_size_MHz": 122, "highest_NQR_line_MHz": 61.4}, "Br2": {"Vzz_1e21_V_per_m2": 16.5, "asymmetry": 0.01, "Vzz_axis": "along a (towards a neighbouring Mn)", "isotope": "79Br", "quadrupole_coupling_size_MHz": 123, "highest_NQR_line_MHz": 61.7}}}, "ground_state": {"method": "r²SCAN+U", "program": "dft", "energy_above_hull_meV_per_atom": 13, "magnetic_order": "antiferromagnetic"}, "notes_on_the_results": {"notes": ["By Löwdin's projections, Br1's p orbital along the axis of Vzz holds 1.82 electrons, and the two across it 1.94 each on average; Br2's p orbital along the axis of Vzz holds 1.83 electrons, and the two across it 1.94 each on average. These counts move charge from anions to cations, so they compare only between sites with like neighbours, and to about 0.03 electron. In our tests an imbalance of under 0.2 electron followed the gradient poorly.", "Where the asymmetry is near 1, Vzz's sign and axis say little."]}, "run_times": {"this_property": ["r²SCAN+U single point with electric field gradients (26 atoms, 96 k-points, spin-polarised): 36 s on 16 vCPUs (AMD EPYC).", "r²SCAN+U single point (26 atoms, 96 k-points, spin-polarised): 45 s on 16 vCPUs (AMD EPYC).", "Together these used 22 vCPU-minutes."]}}